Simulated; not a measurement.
{"formula": "MgGaBO4", "space_group": "Cmcm", "property": "relaxed structure and formation energy", "method": {"name": "r²SCAN", "program": "dft", "known_error": "On oxides and halides in our tests, it missed measured formation enthalpies by 0.07 eV per atom and volumes by 1% on average. Its competing phases and elements may have used any of our builds. Put on one zero, their energies agreed within 0.13 meV per atom in nine of ten, but about one magnetic run in fifty ended in another state."}, "notes": ["A learned potential took the relaxation's first steps, and DFT finished it. No distortion of lower symmetry was looked for, except any that an order of spins or orbitals brings, so the crystal may be unstable against one.", "The hull is built from a list of measured and predicted phases of these elements, in the same method. Most of those were relaxed by a learned potential and then loosely by DFT, which in a few left the potential's cell as it was.", "A label such as O1 counts that element's sites, in the structure's order.", "The gap in r²SCAN is typically 20 to 30% too narrow, by our tests."], "structure": {"cell": {"a": 5.386, "b": 8.219, "c": 5.667}, "sites": [["Mg", "4a", 0, 0, 0], ["Ga", "4c", 0, 0.3483, 0.25], ["B", "4c", 0, 0.6474, 0.25], ["O", "8f", 0, 0.2493, 0.5413], ["O", "8g", 0.2208, 0.5286, 0.25]], "relaxed_in": "r²SCAN", "before_relaxation": {"source": "a calculated one from the Alexandria database", "space_group": "Cmcm", "cell": {"a": 5.447, "b": 8.329, "c": 5.721}, "sites": [["Mg", "4a", 0, 0, 0], ["Ga", "4c", 0, 0.3488, 0.25], ["B", "4c", 0, 0.6473, 0.25], ["O", "8f", 0, 0.2494, 0.542], ["O", "8g", 0.2202, 0.5292, 0.25]]}}, "values": {"formation_energy_eV_per_atom": -2.482, "energy_above_hull_meV_per_atom": 98, "cohesive_energy_eV_per_atom": 5.64, "band_gap_eV": 3.67, "gap_is_direct": false, "least_direct_gap_eV": 3.81, "density_g_per_cm3": 4.47, "volume_Å3_per_atom": 8.96, "magnetic_order": "none", "dimensions_of_bonding": 3, "is_polar": false, "nearest_neighbours_Å": {"B–O": 1.46, "Ga–O": 1.84, "Mg–O": 2.06}, "neighbours": {"Mg": "6 O (2 at 2.06 and 4 at 2.08 Å) [MgO₆ octahedron]", "Ga": "4 O (2 at 1.84 and 2 at 1.90 Å) [GaO₄, with angles of 77, 110 and 128°]", "B": "4 O (2 at 1.46 and 2 at 1.54 Å)", "O1": "1 B at 1.46 Å, 1 Ga at 1.84 Å (B–O–Ga 118°) and 1 Mg at 2.06 Å", "O2": "1 B at 1.54 Å, 1 Ga at 1.90 Å and 2 Mg at 2.08 Å"}, "shortest_distances_of_other_pairs_Å": {"Mg–Mg": 2.83, "Mg–Ga": 3.19, "Ga–Ga": 3.77}, "lowest_mixture_of_other_formulas": [{"formula": "Mg2B2O5", "space_group": "P2_1/c", "share_of_atoms": 0.643, "formation_energy_eV_per_atom": -2.85, "structure_is_from": "the Materials Project"}, {"formula": "Ga2O3", "space_group": "C2/m", "share_of_atoms": 0.357, "formation_energy_eV_per_atom": -2.087, "structure_is_from": "the Materials Project"}], "energy_above_that_mixture_meV_per_atom": 95}, "notes_on_the_results": {"notes": ["Through its 6 O, Mg shares edges with 2 Mg, and corners with 6 Ga and 6 B. Through its 4 O, Ga shares an edge with 1 B, and corners with 6 Mg and 2 B. Through its 4 O, B shares an edge with 1 Ga, and corners with 6 Mg and 2 Ga.", "The formation energy is relative to hcp Mg, α-Ga, α-rhombohedral B and O₂ molecules.", "The crystal lies 98 meV per atom above another structure of this formula, one from the Materials Project in space group Pnma. That structure has a formation energy of −2.580 eV per atom and 9.4 Å³ per atom, and is listed with 28 atoms in its primitive cell. On its own mesh of k-points, that structure's gap is 4.1 eV in r²SCAN.", "No moments survive from a start with parallel spins.", "The band gap is indirect, from the zone-boundary point k = (0, 1, 0) to Γ. The least direct gap lies at Γ. Here k is in the reciprocal axes of the conventional cell."]}, "run_times": {"relaxation_and_ground_state": ["The learned potential PET-MAD, first guess at the structure, which DFT may not use (14 atoms): 16 s on 4 vCPUs (AMD EPYC).", "r²SCAN single point, 2 runs (14 atoms): 7 s (300 k-points) and 15 s (72 k-points, spin-polarised) on 4 vCPUs.", "r²SCAN relaxation (14 atoms, 72 k-points, 5 steps): 13 s on 4 vCPUs (Intel Xeon).", "r²SCAN single point with band energies, 2 runs (14 atoms, 72 k-points): 4 s (bands at 8 k-points) and 19 s (bands at 95 k-points) on 4 vCPUs.", "Together these used 4.9 vCPU-minutes."]}}